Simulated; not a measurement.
{"formula": "Ba2Ag3In2", "space_group": "Cmcm", "property": "Bader charges", "method": {"name": "r²SCAN, with Bader's analysis of the density", "program": "our DFT code", "known_error": "In our tests on over 100 crystals, our DFT code's and VASP's mean charges of an element differed by 0.01 e in the median, and by about 0.3 e at most, in perchlorates, where our DFT code's match a calculation with all the electrons."}, "notes": ["Sites are numbered by element in the order of the structure's list, and are given only where an element's atoms differ by 0.05 e or more.", "A Bader charge is not an oxidation state: in a salt it's usually smaller, and in an alloy it also counts how the atoms share the space.", "Our own script averages the atoms' charges, and gives any maximum of the density on a bond between two like atoms of a non-metal or metalloid to those atoms.", "Electrons between the atoms, as in an electride, count as an atom's unless the density has a maximum there."], "values": {"mean_charges_e": {"Ba": 1.23, "Ag": -0.7, "In": -0.17}, "charges_of_unlike_sites_e": {"Ba1": 1.26, "Ba2": 1.19}, "mean_basin_volumes_Å3": {"Ba": 29.1, "Ag": 29.2, "In": 28.2}}, "structure": {"cell": {"a": 4.732, "b": 21.049, "c": 8.118}, "sites": [["Ba", "4c", 0, 0.0616, 0.25], ["Ba", "4c", 0, 0.85, 0.25], ["Ag", "4c", 0, 0.2273, 0.25], ["Ag", "8f", 0, 0.4412, 0.0722], ["In", "8f", 0, 0.3065, 0.5589]], "relaxed_in": "r²SCAN", "starting_structure": "a calculated one from the Alexandria database"}, "ground_state": {"method": "r²SCAN", "program": "our DFT code", "energy_above_hull_meV_per_atom": 47, "magnetic_order": "none"}, "run_times": {"this_property": ["Our DFT code, r²SCAN single point with Bader charges (14 atoms, 240 k-points): 16 s on 16 vCPUs (AMD EPYC)."]}}